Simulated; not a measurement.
{"formula": "BaCaSc2F10", "space_group": "I4/mmm", "property": "band gap under pressure", "method": {"name": "r²SCAN, from cells of slightly less and more volume with the shape and atoms relaxed, at 0 K", "program": "dft", "known_error": "In our tests of r²SCAN on nine mostly stiff crystals without moments, the gap's dE/d ln V was on average 1.0 eV from the measured one and its dE/dP 7 meV per GPa, though a soft crystal's error per GPa can be many times that."}, "notes": ["The remaining notes are on the crystal's structure and ground state.", "The gap of a halide in r²SCAN is typically 25 to 35% too narrow, by our tests."], "values": {"gap_slope_with_pressure_meV_per_GPa": 27.2, "gap_slope_with_log_volume_eV": -2.91, "least_direct_gap_slope_with_log_volume_eV": -3.25, "hydrostatic_bulk_modulus_GPa": 107}, "structure": {"cell": {"a": 7.8, "c": 11.408}, "sites": [["Ba", "4d", 0, 0.5, 0.25], ["Ca", "4e", 0, 0, 0.2576], ["Sc", "8h", 0.2615, 0.2615, 0], ["F", "8i", 0.3285, 0, 0], ["F", "16m", 0.1786, 0.1786, 0.1588], ["F", "16n", 0, 0.2319, 0.3943]], "relaxed_in": "r²SCAN", "starting_structure": "a guess, made by putting other elements into another crystal's structure, and relaxing or resizing it with learned potentials"}, "ground_state": {"method": "r²SCAN", "program": "dft", "energy_above_hull_meV_per_atom": 2, "band_gap_eV": 6.74, "magnetic_order": "none"}, "notes_on_the_results": {"notes": ["With 2% less and more volume (steps of 0.02 in ln V), and the shape and atoms relaxed, the pressure changes by +2.24 and −2.04 GPa, which is a bulk modulus of 107 GPa. Each 1% of volume changes a by 0.33% and c by 0.34%.", "The r²SCAN gap changes by +57 meV when squeezed and by −59 meV when stretched, so dE/d ln V is −2.91 eV and dE/dP is 27.2 meV per GPa.", "The least direct gap changes by +65 meV when squeezed and by −66 meV when stretched, so its dE/d ln V is −3.25 eV and its dE/dP is 30.4 meV per GPa."]}, "run_times": {"this_property": ["r²SCAN relaxation in a fixed cell, 7 runs (28 atoms, 5×5×5 k-mesh): from 8 s to 20 s (both of those: 2 steps) on 16 vCPUs, summing to 99 s.", "r²SCAN single point with band energies, 3 runs (28 atoms, 3×3×3 k-mesh, bands at 33 k-points): 8 to 11 s each on 16 vCPUs (AMD EPYC), summing to 28 s.", "Together these used 34 vCPU-minutes."]}}